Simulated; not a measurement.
{"material": "TiCu₂Al on BAs(110)", "family": "metallic compounds on III–V and II–VI semiconductors", "design": {"semiconductor": "BAs", "face": "(110)", "contact": "TiCu2Al"}, "name": "TiCu₂Al on BAs(110)", "semiconductor": "BAs", "semiconductor_face": "(110)", "contact": "TiCu2Al", "contact_structure": "relaxed from COD 1541231", "contact_space_group": "Fm-3m", "spin": "none, so any magnetic order is left out", "terminating_element": null, "segregated_element": null, "method": "Periodic cells of alternating semiconductor and contact, each with two interfaces and its own orientation of the contact, which takes the strain. The learned potential PET-MAD chose each cell's endings and arrangement. Our DFT code then relaxed all but the semiconductor's middle in r²SCAN (PAW, 480 eV). A barrier joins r²SCAN's Fermi level to the bulk's HSE06 band edges through the electrostatic potential in that middle, with spin–orbit coupling in the valence edge. It and the interface energy are means of the cell's two interfaces. The interface energy is against the bulk semiconductor and the strained contact, whose strain energy is the learned potential's, at the chemical potentials given, and against the pure element for any added atoms. A relaxation has settled once its forces are under 0.12 eV/Å and the next step promises under 0.03 eV, or once they are under 0.35 eV/Å and two steps have gained under 0.03 eV.", "check_against_measurements": {"summary": "This method failed its comparison with measurements on such contacts. Against 47 published barriers of cleanly laid contacts on III–V crystals, nearly all pure metals and two on an antimony-covered face, it was 0.30 eV off (root mean square), and 0.19 eV too low on average. The difference between two contacts on one crystal was 0.22 eV off, which is worse than the 0.17 eV of predicting none, though the difference between two semiconductors under one metal did beat that. These compounds, the ordered alloys and interface energies are unchecked. So these values are this method's, and aren't known to be a real contact's.", "properties": {}}, "notes": ["with one cell, the barrier is that of the arrangement found, and another search could give a different one", "arsenic's chemical potential is against its layers as r²SCAN relaxed them, which lie much further apart than in grey arsenic", "every interface is clean and at 0 K; the search lets the outer 3 to 4 Å of each crystal mix, which for a reactive metal can take up most or all of the contact, as that may be only 11 Å thick", "the search is short and can miss the lowest arrangement, and the barriers have no image lowering or band bending", "the k-mesh is shifted to leave out the zone's centre, so states at a band's very edge aren't sampled; a negative barrier means that the Fermi level lies in the band, and its size is rough", "VASP supplied the band edges' small steps from the k-mesh to the true extrema, and the spin–orbit shift"], "caution": "Some of these results are doubtful; see the notes after them.", "electron_barrier_eV": 1.45, "hole_barrier_eV": 0.31, "hse06_band_gap_eV": 1.76, "interface_energy_J_per_m2": 1.23, "values_are": "means over the cells", "cells_without_a_result": 0, "barrier_standard_error_eV": 0.23, "barrier_standard_error_is": "from the difference between a cell's two interfaces", "chemical_potentials_against_the_elements_eV": {"B": -0.1, "As": -0.1, "Ti": -0.46, "Cu": -0.23, "Al": -0.46}, "cells": [{"contact_face": "(110)", "contact_strains_percent": [-2.0, -2.0], "area_angstrom2": 48.6, "formula": "Al14As33B29Cu28Ti15", "electron_barrier_eV": 1.45, "hole_barrier_eV": 0.31, "interface_energy_J_per_m2": 1.23, "rough_electron_barriers_at_the_semiconductors_upper_and_lower_faces_from_the_field_in_its_middle_eV": [1.22, 1.68], "depth_of_the_deepest_atom_whose_bonding_differs_from_the_bulks_angstrom": 3.5, "k_mesh": [4, 4, 1], "largest_force_eV_per_angstrom": 0.027, "relaxation_settled": true, "thickest_mixed_layer_angstrom": 0.4, "contact_atoms": 57, "contact_atoms_over_3.6_angstrom_from_the_semiconductors": 40, "structure_from_the_learned_potential": {"lattice_angstrom": [[3.384, 4.786, 0.0], [-6.769, 4.786, 0.0], [-3.37, -1.045, 33.721]], "species": ["Ti", "Al", "Cu", "Cu", "Al", "Ti", "Cu", "Cu", "Al", "Cu", "Cu", "Cu", "Al", "Ti", "Ti", "Cu", "As", "B", "As", "As", "As", "As", "As", "B", "B", "B", "B", "As", "B", "As", "B", "As", "B", "As", "B", "As", "B", "As", "B", "As", "B", "As", "B", "As", "B", "As", "B", "As", "B", "As", "B", "As", "B", "As", "B", "As", "B", "As", "B", "As", "B", "As", "B", "As", "B", "As", "B", "As", "As", "B", "B", "As", "B", "As", "Ti", "As", "As", "B", "As", "Ti", "Ti", "Al", "Cu", "Al", "Cu", "Cu", "Cu", "Cu", "Cu", "Cu", "Cu", "Al", "Al", "Ti", "Ti", "Ti", "Ti", "Cu", "Cu", "Al", "Al", "Cu", "Cu", "Ti", "Ti", "Cu", "Cu", "Al", "Al", "Cu", "Cu", "Ti", "Ti", "Cu", "Cu", "Al", "Al", "Cu", "Cu"], "cartesian_positions_angstrom": [[-0.148, 6.051, -12.536], [-1.735, 3.647, -12.499], [0.782, 3.587, -12.528], [-0.958, 1.282, -12.491], [-5.163, 6.036, -12.408], [-3.376, 8.5, -12.364], [-4.194, 3.739, -12.283], [-2.718, 5.925, -12.107], [1.486, 4.752, -10.5], [-2.612, 2.504, -10.464], [-0.941, 4.691, -10.411], [-4.24, 7.316, -10.41], [-1.765, 7.334, -10.318], [-0.067, 2.244, -10.262], [-3.542, 4.795, -9.635], [-3.232, 9.278, -9.049], [-5.125, 6.248, -8.501], [0.047, 4.773, -8.481], [-1.724, 1.369, -8.43], [-1.701, 5.894, -8.311], [-3.413, 3.639, -6.905], [-3.372, 8.368, -6.818], [0.026, 3.621, -6.755], [1.694, 2.421, -6.699], [-1.685, 7.174, -6.682], [-1.694, 2.467, -6.688], [-3.389, 4.777, -5.115], [-1.693, 5.974, -5.045], [0.004, -0.008, -5.096], [-5.078, 5.97, -5.072], [0.004, 4.809, -5.062], [-1.685, 1.205, -5.062], [-1.692, 7.18, -3.384], [-3.384, 3.59, -3.384], [-5.077, 7.18, -3.384], [-3.384, 8.376, -3.384], [-1.692, 2.393, -3.384], [0.0, 3.59, -3.384], [-3.384, 4.786, -1.692], [-1.692, 5.983, -1.692], [-6.769, 4.786, -1.692], [-5.077, 5.983, -1.692], [0.0, 4.786, -1.692], [-1.692, 1.197, -1.692], [-1.692, 7.18, 0.0], [-3.384, 3.59, 0.0], [1.692, 2.393, 0.0], [-3.384, 8.376, 0.0], [-1.692, 2.393, 0.0], [0.0, 3.59, 0.0], [-3.384, 4.786, 1.692], [-1.692, 5.983, 1.692], [0.0, 0.0, 1.692], [-5.077, 5.983, 1.692], [0.0, 4.786, 1.692], [1.692, 5.983, 1.692], [-1.692, 7.18, 3.384], [-3.384, 3.59, 3.384], [-5.077, 7.18, 3.384], [-3.384, 8.376, 3.384], [-1.692, 2.393, 3.384], [0.0, 3.59, 3.384], [-3.393, 4.786, 5.045], [-1.692, 5.951, 5.118], [-0.003, 0.023, 5.052], [-5.087, 5.989, 5.048], [0.003, 4.773, 5.123], [-1.686, 1.183, 5.065], [-3.4, 3.546, 6.684], [1.719, 2.418, 6.715], [-1.759, 7.232, 6.768], [-3.414, 8.46, 6.749], [-1.701, 2.348, 6.764], [-0.011, 3.561, 6.866], [-2.186, 5.118, 8.255], [-4.651, 6.022, 8.313], [1.68, 5.966, 8.488], [0.144, 4.545, 8.752], [-1.657, 7.405, 8.981], [-3.748, 8.787, 9.358], [-0.048, 6.108, 10.409], [-1.697, 3.804, 10.632], [0.737, 3.715, 10.666], [-5.189, 6.225, 10.632], [-0.865, 1.512, 10.748], [-2.682, 6.105, 10.782], [-4.15, 3.926, 10.732], [-4.168, 7.575, 12.324], [-6.123, 4.8, 12.297], [-2.587, 2.627, 12.636], [-0.93, 4.98, 12.69], [1.588, 5.019, 12.743], [-1.714, 7.379, 12.755], [0.035, 2.549, 12.844], [-3.56, 5.081, 12.879], [-3.453, 8.597, 14.685], [-0.052, 6.211, 14.824], [-2.566, 6.211, 14.956], [0.771, 3.834, 14.975], [-1.761, 3.805, 14.837], [-5.14, 6.214, 14.888], [-0.922, 1.412, 14.96], [-4.303, 3.789, 14.975], [-0.032, 2.579, 17.05], [-3.481, 5.046, 17.02], [-6.036, 4.919, 16.963], [-2.601, 2.636, 16.964], [-1.749, 7.383, 17.026], [1.624, 5.028, 17.057], [-0.911, 4.987, 16.942], [-4.246, 7.492, 16.992], [-0.064, 6.187, 19.098], [-3.441, 8.626, 19.228], [0.774, 3.791, 19.152], [-2.608, 6.207, 19.132], [-5.15, 6.206, 19.186], [-1.752, 3.816, 19.109], [-4.28, 3.798, 19.08], [-0.904, 1.461, 19.233]]}, "structure_relaxed_in_r2scan": {"lattice_angstrom": [[3.384, 4.786, 0.0], [-6.769, 4.786, 0.0], [-3.396, -1.074, 33.734]], "species": ["Ti", "Al", "Cu", "Cu", "Al", "Ti", "Cu", "Cu", "Al", "Cu", "Cu", "Cu", "Al", "Ti", "Ti", "Cu", "As", "B", "As", "As", "As", "As", "As", "B", "B", "B", "B", "As", "B", "As", "B", "As", "B", "As", "B", "As", "B", "As", "B", "As", "B", "As", "B", "As", "B", "As", "B", "As", "B", "As", "B", "As", "B", "As", "B", "As", "B", "As", "B", "As", "B", "As", "B", "As", "B", "As", "B", "As", "As", "B", "B", "As", "B", "As", "Ti", "As", "As", "B", "As", "Ti", "Ti", "Al", "Cu", "Al", "Cu", "Cu", "Cu", "Cu", "Cu", "Cu", "Cu", "Al", "Al", "Ti", "Ti", "Ti", "Ti", "Cu", "Cu", "Al", "Al", "Cu", "Cu", "Ti", "Ti", "Cu", "Cu", "Al", "Al", "Cu", "Cu", "Ti", "Ti", "Cu", "Cu", "Al", "Al", "Cu", "Cu"], "cartesian_positions_angstrom": [[-0.13, 6.048, -12.513], [-1.755, 3.666, -12.485], [0.743, 3.557, -12.488], [-0.942, 1.316, -12.443], [-5.173, 6.03, -12.413], [-3.409, 8.51, -12.377], [-4.204, 3.73, -12.292], [-2.727, 5.936, -12.12], [1.485, 4.749, -10.495], [-2.626, 2.497, -10.459], [-0.963, 4.705, -10.41], [-4.243, 7.313, -10.407], [-1.781, 7.346, -10.346], [-0.109, 2.306, -10.206], [-3.527, 4.772, -9.562], [-3.211, 9.257, -9.083], [-5.132, 6.249, -8.496], [0.04, 4.753, -8.484], [-1.733, 1.326, -8.41], [-1.672, 5.942, -8.321], [-3.407, 3.628, -6.886], [-3.376, 8.372, -6.809], [0.015, 3.614, -6.743], [1.691, 2.429, -6.693], [-1.686, 7.194, -6.68], [-1.694, 2.45, -6.685], [-3.383, 4.776, -5.107], [-1.696, 5.976, -5.044], [0.002, -0.006, -5.09], [-5.075, 5.969, -5.069], [-0.002, 4.808, -5.058], [-1.686, 1.2, -5.056], [-1.692, 7.18, -3.384], [-3.384, 3.59, -3.384], [-5.077, 7.18, -3.384], [-3.384, 8.376, -3.384], [-1.692, 2.393, -3.384], [0.0, 3.59, -3.384], [-3.384, 4.786, -1.692], [-1.692, 5.983, -1.692], [-6.769, 4.786, -1.692], [-5.077, 5.983, -1.692], [0.0, 4.786, -1.692], [-1.692, 1.197, -1.692], [-1.692, 7.18, 0.0], [-3.384, 3.59, 0.0], [1.692, 2.393, 0.0], [-3.384, 8.376, 0.0], [-1.692, 2.393, 0.0], [0.0, 3.59, 0.0], [-3.384, 4.786, 1.692], [-1.692, 5.983, 1.692], [0.0, 0.0, 1.692], [-5.077, 5.983, 1.692], [0.0, 4.786, 1.692], [1.692, 5.983, 1.692], [-1.692, 7.18, 3.384], [-3.384, 3.59, 3.384], [-5.077, 7.18, 3.384], [-3.384, 8.376, 3.384], [-1.692, 2.393, 3.384], [0.0, 3.59, 3.384], [-3.372, 4.796, 5.019], [-1.677, 5.968, 5.112], [0.008, 0.029, 5.043], [-5.065, 5.984, 5.049], [0.026, 4.784, 5.11], [-1.668, 1.203, 5.066], [-3.37, 3.584, 6.66], [1.767, 2.38, 6.731], [-1.714, 7.272, 6.739], [-3.391, 8.461, 6.738], [-1.669, 2.404, 6.751], [0.059, 3.583, 6.835], [-2.145, 4.763, 8.529], [-4.552, 6.033, 8.416], [1.723, 6.034, 8.476], [0.26, 4.606, 8.668], [-1.79, 7.246, 8.936], [-3.829, 8.812, 9.351], [-0.107, 6.052, 10.378], [-1.851, 3.774, 10.962], [0.582, 3.656, 10.567], [-5.249, 6.218, 10.71], [-0.935, 1.507, 10.757], [-2.746, 6.09, 10.886], [-4.305, 3.861, 10.686], [-4.27, 7.448, 12.564], [-6.224, 4.712, 12.286], [-2.718, 2.467, 12.758], [-0.945, 5.02, 12.823], [1.524, 4.938, 12.72], [-1.798, 7.339, 12.829], [-0.072, 2.508, 12.854], [-3.655, 4.969, 12.899], [-3.494, 8.612, 14.789], [-0.111, 6.179, 14.956], [-2.639, 6.184, 14.949], [0.719, 3.807, 14.957], [-1.82, 3.78, 14.885], [-5.192, 6.195, 14.896], [-0.989, 1.394, 14.948], [-4.353, 3.757, 15.015], [-0.094, 2.56, 17.042], [-3.52, 5.009, 17.036], [-6.056, 4.933, 17.032], [-2.646, 2.617, 17.041], [-1.811, 7.356, 17.059], [1.582, 4.998, 17.066], [-0.964, 4.949, 17.023], [-4.323, 7.431, 17.034], [-0.112, 6.161, 19.128], [-3.499, 8.593, 19.227], [0.725, 3.77, 19.137], [-2.663, 6.187, 19.16], [-5.203, 6.182, 19.228], [-1.798, 3.788, 19.174], [-4.333, 3.786, 19.106], [-0.953, 1.429, 19.236]]}}], "notes_on_the_results": {"notes": ["in cell 1 the two interfaces together are rich in the semiconductor's anions, as the search could choose among a face's endings and add atoms; a real contact with fewer to draw on could have another barrier", "the chemical potentials given are in the middle of the range that the two crystals allow; the search could add or remove atoms at those, as if from a reservoir, and the interface energy includes what that gained; had the two crystals been their only source, with pure elements left over, the same cells would give about 1.4 J/m², or less if those elements reacted in turn", "at hole barriers under 0.23 eV the Fermi level is inside r²SCAN's own valence band, whose holes may hold the barrier up"]}, "run_times": ["structure search with the learned potential PET-MAD (119 atoms): 492 s on 16 vCPUs (Intel Xeon).", "r²SCAN relaxation in our DFT code (119 atoms): 151 s on 16 vCPUs (Intel Xeon).", "r²SCAN single point in our DFT code (119 atoms): 925 s on 16 vCPUs (Intel Xeon)."]}